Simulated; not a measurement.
{"formula": "GeS2", "space_group": "Fdd2", "property": "point defect", "of": {"defect": "S on Ge's site", "site": ["Ge", "16b", 0.1243, 0.1124, 0.2664]}, "method": {"name": "HSE06 supercell at one k-point, with the atoms held where r²SCAN+rVV10 left them after a search in PBEsol, and corrected for its size", "program": "VASP 6.6.1, with our DFT code for the band gap and the permittivities, and pydefect 0.10.1 for the correction"}, "notes": ["Charges from +2 to −2 were calculated, in a supercell of 54 atoms whose images lie 11.8 Å apart. There, at one mean-value k-point, away from Γ, VASP relaxed 21 defect structures with PBEsol, and then, with r²SCAN+rVV10, the best at each charge that the defect held. A relaxation stops, often at its first step in the second functional, once it is predicted to gain under 4 meV more in the first or 8 meV in the second, and that gain is counted. One that runs out of steps may have up to 50 meV left. The size correction (after Kumagai and Oba) uses a static permittivity of 5.3 to 8.5 by axis. Of two sites it is on the one that is lowest at a charge of +2, by 1.32 eV in PBEsol. Its other charges were started only there, and on another site its levels may differ.", "Only the nearest neighbours are listed, so longer bonds may be left out.", "The remaining notes are on the crystal's structure and ground state.", "The gap in r²SCAN+rVV10 is typically 20 to 30% too narrow, by our tests."], "caution": "Some of these results are doubtful; see the notes after them.", "values": {"host_band_gap_eV": 3.53, "stable_charges": [2, 0, -1, -2], "transition_levels": [{"charges": "+2/0", "above_valence_band_eV": 1.34, "below_conduction_band_eV": 2.19}, {"charges": "0/-1", "above_valence_band_eV": 2.43, "below_conduction_band_eV": 1.09}, {"charges": "-1/-2", "above_valence_band_eV": 2.53, "below_conduction_band_eV": 0.99}]}, "structure": {"cell": {"a": 11.762, "b": 22.524, "c": 6.885}, "sites": [["Ge", "8a", 0, 0, 0], ["Ge", "16b", 0.1243, 0.1124, 0.2664], ["S", "16b", 0.0497, 0.4258, 0.3032], ["S", "16b", 0.0595, 0.3716, 0.8175], ["S", "16b", 0.0908, 0.2712, 0.4115]], "relaxed_in": "r²SCAN+rVV10", "starting_structure": "a calculated one from the Materials Project"}, "ground_state": {"method": "r²SCAN+rVV10", "program": "our DFT code", "energy_above_hull_meV_per_atom": 6, "magnetic_order": "none"}, "notes_on_the_results": {"notes": ["VASP then ran HSE06 on five of the defect's structures and on the perfect cell, with the atoms held. Those are the states that were stable in r²SCAN or might become so, and the hybrid hasn't tested any other charge. The valence-band top is the perfect cell's highest level, moved by r²SCAN's step from its k-point to the true top, and the gap of 3.5 eV is HSE06's by our DFT code.", "As the Fermi level rises through the gap, the defect's charge goes from +2 to 0, then −1, then −2. (+2/0) lies 1.34 eV above the valence-band top and 2.19 eV below the conduction-band bottom. It takes more than one electron at once (negative U), and there the charge +1 lies 0.14 eV higher. (0/−1) lies 2.43 eV above the valence-band top and 1.09 eV below the conduction-band bottom. (−1/−2) lies 2.53 eV above the valence-band top and 0.99 eV below the conduction-band bottom.", "Counting from the valence-band top, the study from r²SCAN+rVV10's energies, in the same gap, has (+2/0) at 1.27 eV; (0/−1) at 2.19 eV; (−1/−2) at 2.48 eV.", "At a charge of +2, it has 3 S at 2.07 to 2.12 Å, where Ge had 4 S at 2.22 Å (of which 1 S is now 3.08 Å away), and one S atom has moved 1.5 Å off its site, and two S have formed a bond of 2.07 Å. At a charge of 0, it has 3 S at 2.04 to 2.13 Å, where Ge had 4 S at 2.22 Å (of which 1 S is now 2.99 Å away), and lies 0.7 Å off the site, and one S atom has moved 1.5 Å off its site. At a charge of −1, with one unpaired electron and 90% of the atoms' spin on two S, it has 2 S at 2.08 Å, where Ge had 4 S at 2.22 Å (of which 2 S are now 2.77 to 2.88 Å away), and lies 0.5 Å off the site, and 2 S atoms have moved 0.8 to 0.9 Å off their sites. At a charge of −2, it has 2 S at 2.06 to 2.12 Å, where Ge had 4 S at 2.22 Å (of which 2 S are now 2.76 to 3.43 Å away), and lies 1.1 Å off the site, and 2 S atoms have moved 0.9 to 1.1 Å off their sites.", "At a charge of −1 at least one starting structure didn't settle, or rearranged the whole cell, and is left out.", "The charge −1 is stable by only 0.05 eV, which is within this method's error, so it may not be stable at all. HSE06 often makes so wide a gap too narrow, by a few tenths of an eV or, in the widest, by over 2 eV, so levels may lie further from one edge or both than is given, and one just inside the true gap may be missed.", "The remaining notes are on the crystal's structure and ground state.", "The crystal's relaxation began in space group Pc with 36 atoms in the primitive cell, and ended within 0.03 Å of the higher symmetry of space group Fdd2.", "The crystal lies 6 meV per atom above another structure of this formula, a measured one (COD 1528803) in space group I-42d."], "on_the_method": {"known_error": "This sort of defect wasn't checked systematically, but donors' levels deeper than 0.1 eV were 0.3 eV from measured ones on average, and anion vacancies' 0.5 eV."}}, "run_times": {"this_property": ["Our DFT code, r²SCAN single point, 2 runs (18 atoms): 14 s (20 k-points) and 30 s (96 k-points) on 4 vCPUs (AMD EPYC).", "Our DFT code, r²SCAN single point with band energies, 2 runs (18 atoms, 20 k-points): 13 s (bands at 37 k-points) and 17 s (bands at 55 k-points) on 16 vCPUs (AMD EPYC).", "Our DFT code, r²SCAN single point with band energies (18 atoms, 20 k-points, bands at 20 k-points): 24 s on 4 vCPUs (AMD EPYC).", "Our DFT code, HSE06 single point with band energies (18 atoms, 20 k-points, bands at 6 k-points): 32 min on 16 vCPUs (AMD EPYC).", "Our DFT code, r²SCAN single point with band energies (18 atoms, 63 k-points, bands at 4 k-points): 20 s on 4 vCPUs (AMD EPYC).", "Our DFT code, r²SCAN DFPT Γ-point phonons, permittivity and Born charges with their ground state (18 atoms, 32 k-points, further k-points of its own for the field's response): 71 s on 16 vCPUs (AMD EPYC).", "pydefect, finite-size charge corrections, 24 runs: 2 to 3 s each on 4 vCPUs, summing to 51 s.", "Its runs, timed or not, include those on the perfect crystal, and the semilocal search for the defect's structures."]}}